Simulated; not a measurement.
{"formula": "Zr3Cu2Zn", "space_group": "P4/mmm", "property": "magnetic moments under pressure", "method": {"name": "r²SCAN, from cells of slightly less and more volume with the shape and atoms relaxed, at 0 K", "program": "dft", "known_error": "In our tests of r²SCAN on three strongly magnetic metals, the net moment's fall with pressure was within 12% of the measured one in two of them, but three times too small in YFe₂, and in 29 crystals whose d ln m/d ln V was 1 or more, another meta-GGA found no magnetic order in half, and typically differed by a factor of two in the rest."}, "notes": ["The remaining notes are on the crystal's structure and ground state.", "r²SCAN can give a metal moments that are too large, or that the real one lacks, and can choose the wrong order."], "caution": "The crystal's structure or ground state is in some doubt; see the notes after the results.", "values": {"log_moment_slope_with_log_volume": 3.34, "hydrostatic_bulk_modulus_GPa": 118}, "structure": {"cell": {"a": 3.269, "c": 9.925}, "sites": [["Zr", "1a", 0, 0, 0], ["Zr", "2g", 0, 0, 0.3278], ["Cu", "2h", 0.5, 0.5, 0.1693], ["Zn", "1d", 0.5, 0.5, 0.5]], "relaxed_in": "r²SCAN", "starting_structure": "a calculated one from the Alexandria database"}, "ground_state": {"method": "r²SCAN", "program": "dft", "energy_above_hull_meV_per_atom": 43, "magnetic_order": "ferromagnetic", "kind_of_order_is_decided_in_this_method": false}, "notes_on_the_results": {"notes": ["With 2% less and more volume (steps of 0.02 in ln V), and the shape and atoms relaxed, in the same magnetic order, the pressure changes by +2.45 and −2.25 GPa, which is a bulk modulus of 118 GPa. Each 1% of volume changes a by 0.34% and c by 0.32%.", "The integral of the spin density's size, which is 0.24 μB per atom, changes by −6.05% when squeezed and by +7.30% when stretched, so d ln m/d ln V is 3.34. The net moment changes by −0.085 and +0.102 μB per formula unit.", "The remaining notes are on the crystal's structure and ground state.", "The magnetic order is undecided, since the lowest states are too close to rank with confidence."]}, "run_times": {"this_property": ["r²SCAN relaxation in a fixed cell, 5 runs (6 atoms, 864 k-points, spin-polarised): from 8 s (1 step) to 57 s (4 steps) on 16 vCPUs (Intel Xeon), summing to 1.8 min."]}}